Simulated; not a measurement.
{"formula": "La6Ag5In", "space_group": "Cmmm", "property": "electric field gradients and quadrupole couplings", "method": {"name": "r²SCAN", "program": "dft", "known_error": "In our tests on 74 crystals, 83 quadrupole couplings of various elements lay typically 10% from the measured ones, and within 25% four times in five, though small ones can be far off."}, "notes": ["The gradients are for atoms at rest. Vzz is the tensor's principal value of largest size. A coupling is the size of eQVzz/h, for the isotope's tabulated quadrupole moment Q (Stone, IAEA, INDC(NDS)-0833, 2021). A site's number counts its element's sites in the structure's order.", "Spin–orbit coupling is left out, which can move the gradients at and beside In. In our tests it moved some heavy elements' by next to nothing, and Bi's in Bi₂Se₃ by over half."], "caution": "Some of these results are doubtful; see the notes after them.", "values": {"sites": {"La1": {"Vzz_1e21_V_per_m2": -1.27, "asymmetry": 0.22, "isotope": "139La", "quadrupole_coupling_size_MHz": 6.35, "highest_NQR_line_MHz": 1.35}, "La2": {"Vzz_1e21_V_per_m2": -3.1, "asymmetry": 0.1, "isotope": "139La", "quadrupole_coupling_size_MHz": 15.4, "highest_NQR_line_MHz": 3.31}, "Ag1": {"Vzz_1e21_V_per_m2": -4.21, "asymmetry": 0.6}, "Ag2": {"Vzz_1e21_V_per_m2": -1.98, "asymmetry": 0.29}, "Ag3": {"Vzz_1e21_V_per_m2": null}, "In": {"Vzz_1e21_V_per_m2": -3.22, "asymmetry": 0.58, "Vzz_axis": "along c", "isotope": "115In", "quadrupole_coupling_size_MHz": 60.1, "highest_NQR_line_MHz": 9.74}}}, "structure": {"cell": {"a": 5.375, "b": 16.231, "c": 7.789}, "sites": [["La", "4k", 0, 0, 0.2385], ["La", "8n", 0, 0.3289, 0.2501], ["Ag", "2b", 0.5, 0, 0], ["Ag", "4i", 0, 0.1664, 0], ["Ag", "4j", 0, 0.156, 0.5], ["In", "2c", 0.5, 0, 0.5]], "relaxed_in": "r²SCAN", "starting_structure": "a calculated one from the Alexandria database"}, "ground_state": {"method": "r²SCAN", "program": "dft", "energy_above_hull_meV_per_atom": 13, "magnetic_order": "none"}, "notes_on_the_results": {"notes": ["In 10²¹ V/m², Vzz comes out as −0.03 (asymmetry 0.46) at Ag3. That isn't given as a value, since it changes much with the k-points.", "By Löwdin's projections, In's p orbital along the axis of Vzz holds 0.85 electrons, and the two across it 0.83 each on average. These counts move charge from anions to cations, so they compare only between sites with like neighbours, and to about 0.03 electron. In our tests an imbalance of under 0.2 electron followed the gradient poorly.", "At La1, La2, Ag1 and Ag2, a coarser mesh of k-points may change the gradient by up to a quarter, or by 0.04 × 10²¹ V/m² where it is small."]}, "run_times": {"this_property": ["r²SCAN single point with electric field gradients, 2 runs (12 atoms): 14 s (270 k-points) and 23 s (540 k-points) on 16 vCPUs (AMD EPYC).", "r²SCAN single point (12 atoms, 270 k-points): 21 s on 16 vCPUs (AMD EPYC).", "Together these used 15 vCPU-minutes."]}}